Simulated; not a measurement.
{"material": "amorphous Al₀.₈La₀.₂O₁.₅ on Ge", "family": "amorphous insulators on silicon, germanium and other cubic channels", "design": {"channel": "Ge", "host": "Al", "guest": "La", "share": 0.2, "nitrogen": 0}, "what": "one periodic stack of amorphous Al₀.₈La₀.₂O₁.₅ and Ge(001), with two interfaces", "formula": "Al45La11Ge88O100", "method": "A stack is periodic, with two abrupt interfaces on Ge(001), and has no native oxide, interlayer, hydrogen or fixed charge. The insulator has just enough extra anions to take the electrons of the faces' cut bonds. The insulator was melted and quenched between the faces by the learned potential PET-MAD, with every mass set to 25 u, under restraints that keep the channel whole, its back bonds free of anions, the anions apart and the film unpolarised. Then r²SCAN relaxed it for up to about eight steps at one k-point, with the channel's inner planes held, and lined up the two sides by the potentials at their atoms. The insulator's edges are medians over 6 cells of the glass alone, which PET-MAD quenched and r²SCAN relaxed. They are from PBE0 with 1/ε∞ of exact exchange, in one snapshot of PET-MAD's zero-point and 300 K vibrations. The channel's edges are HSE06's at r²SCAN's lattice, with the valence edge raised as spin–orbit coupling raises r²SCAN's. The code is our DFT code, but for the channel's lattice and spin–orbit shift and the glass's ε∞, which are VASP's.", "check_against_measurements": {"summary": "This method failed its check, against internal photoemission from one group on 12 channels and photoemission from seven groups on silicon. Between channels, a change in the insulator's conduction edge over the channel's valence edge was 0.68 eV off (root mean square), where 0.5 was allowed and predicting no change gives 0.70. A change of insulator was 0.69 eV off for electrons, against 0.64, and 0.87 for holes, against 0.92. Without silica, both were about twice as far off as predicting no change. Against internal photoemission, the conduction edges of insulators other than silica lay 0.5 eV too low on silicon, on average, and 0.5 eV too high on germanium. Barriers for holes were 0.7 eV too high on average, and Al₂O₃'s and HfO₂'s on silicon 0.9 to 2.3 eV too high. Nine of the alloy channels weren't compared, SiGe among them. The channel's gap, which the barrier for electrons subtracts, is unchecked, as are the density, the permittivity and the bonds.", "properties": {}}, "caveats": ["The potential feels no long-range field, and it sets where the ions near the interface end up, and so the interface's dipole. Melting eight pairs again in r²SCAN moved their mean barriers by up to 0.7 eV, and the standard errors leave that out.", "A stack has a gap if r²SCAN gives it over 0.3 eV at its one k-point. The others are averaged in, and the mean is unsound if they are the majority.", "By our own rule, a cell is partly crystallised if its cations' strongest Bragg peak is over half a perfect crystal's. Glassy ones have 0.15 to 0.4 of it, and some lie between.", "The hybrid's gaps of these glasses can miss those of real films by about 2 eV either way. Silica's is 9.9 eV against a measured 8.9 (Afanas'ev and Stesmans, 2000)."], "against_photoemission": "This very pair wasn't compared. In the check's Al₂O₃ on Ge, the insulator's conduction edge over the channel's valence edge is 0.58 eV above one group's measured value, and the barrier for holes is 0.48 eV above what follows from that group's gap of the insulator. This design may miss by another amount.", "this_stack": {"electron_barrier_ev": 2.476, "hole_barrier_ev": 3.631, "r2scan_gap_at_one_k_point_ev": 0.787}, "mean_of_all_stacks": {"electron_barrier_ev": 2.862, "hole_barrier_ev": 3.245, "percent_with_a_gap": 90.0}, "partly_crystallised": false, "strongest_bragg_peak_of_the_cations": 0.135, "mean_atom_of_the_channel_faces": {"bonds_to_insulator_anions": 2.125, "bonds_to_insulator_cations": 0.062, "bonds_along_the_face": 0.0, "share_with_under_four_bonds": 0.0}, "largest_force_left_ev_angstrom": 0.055, "quench_ps": 13.8, "structure_from_learned_potential": {"lattice_angstrom": [[11.361, 0.0, 0.0], [0.0, 11.361, 0.0], [0.0, 0.0, 31.924]], "sites_fractional": [["Ge", 0.0583, 0.0409, 0.4502], ["Ge", 0.2552, 0.286, 0.4545], ["Ge", 0.9707, 0.4767, 0.4405], ["Ge", 0.2843, 0.7737, 0.444], ["Ge", 0.4799, 0.9899, 0.4434], ["Ge", 0.7689, 0.2705, 0.4447], ["Ge", 0.5362, 0.5154, 0.4474], ["Ge", 0.7373, 0.7329, 0.4453], ["Ge", 0.123, 0.3708, 0.4], ["Ge", 0.371, 0.1439, 0.4036], ["Ge", 0.1429, 0.8894, 0.4017], ["Ge", 0.3867, 0.6221, 0.4029], ["Ge", 0.6333, 0.3785, 0.3989], ["Ge", 0.8894, 0.1266, 0.4058], ["Ge", 0.6267, 0.877, 0.402], ["Ge", 0.8749, 0.6306, 0.3992], ["Ge", 0.9995, 0.2479, 0.3557], ["Ge", 0.2593, 0.011, 0.3556], ["Ge", 0.0079, 0.7584, 0.3586], ["Ge", 0.2516, 0.502, 0.3582], ["Ge", 0.5033, 0.2531, 0.357], ["Ge", 0.7566, 0.0029, 0.3594], ["Ge", 0.5032, 0.751, 0.3567], ["Ge", 0.7542, 0.504, 0.3546], ["Ge", 0.125, 0.125, 0.3114], ["Ge", 0.375, 0.375, 0.3114], ["Ge", 0.125, 0.625, 0.3114], ["Ge", 0.375, 0.875, 0.3114], ["Ge", 0.625, 0.125, 0.3114], ["Ge", 0.875, 0.375, 0.3114], ["Ge", 0.625, 0.625, 0.3114], ["Ge", 0.875, 0.875, 0.3114], ["Ge", 0.0, 0.0, 0.2669], ["Ge", 0.25, 0.25, 0.2669], ["Ge", 0.0, 0.5, 0.2669], ["Ge", 0.25, 0.75, 0.2669], ["Ge", 0.5, 0.0, 0.2669], ["Ge", 0.75, 0.25, 0.2669], ["Ge", 0.5, 0.5, 0.2669], ["Ge", 0.75, 0.75, 0.2669], ["Ge", 0.125, 0.375, 0.2224], ["Ge", 0.375, 0.125, 0.2224], ["Ge", 0.125, 0.875, 0.2224], ["Ge", 0.375, 0.625, 0.2224], ["Ge", 0.625, 0.375, 0.2224], ["Ge", 0.875, 0.125, 0.2224], ["Ge", 0.625, 0.875, 0.2224], ["Ge", 0.875, 0.625, 0.2224], ["Ge", 0.0, 0.25, 0.1779], ["Ge", 0.25, 0.0, 0.1779], ["Ge", 0.0, 0.75, 0.1779], ["Ge", 0.25, 0.5, 0.1779], ["Ge", 0.5, 0.25, 0.1779], ["Ge", 0.75, 0.0, 0.1779], ["Ge", 0.5, 0.75, 0.1779], ["Ge", 0.75, 0.5, 0.1779], ["Ge", 0.125, 0.125, 0.1335], ["Ge", 0.375, 0.375, 0.1335], ["Ge", 0.125, 0.625, 0.1335], ["Ge", 0.375, 0.875, 0.1335], ["Ge", 0.625, 0.125, 0.1335], ["Ge", 0.875, 0.375, 0.1335], ["Ge", 0.625, 0.625, 0.1335], ["Ge", 0.875, 0.875, 0.1335], ["Ge", 0.9957, 0.0044, 0.0885], ["Ge", 0.2504, 0.2517, 0.0857], ["Ge", 0.0033, 0.4986, 0.0884], ["Ge", 0.2518, 0.7502, 0.0908], ["Ge", 0.5059, 0.996, 0.0867], ["Ge", 0.7456, 0.2517, 0.09], ["Ge", 0.5067, 0.4877, 0.0903], ["Ge", 0.7523, 0.7536, 0.087], ["Ge", 0.1131, 0.3707, 0.0394], ["Ge", 0.3908, 0.1333, 0.0435], ["Ge", 0.1354, 0.8871, 0.0494], ["Ge", 0.3695, 0.6075, 0.0516], ["Ge", 0.6452, 0.3869, 0.0424], ["Ge", 0.8618, 0.1271, 0.0447], ["Ge", 0.6229, 0.8646, 0.0378], ["Ge", 0.8964, 0.6423, 0.0456], ["Ge", 0.9447, 0.2793, 0.9978], ["Ge", 0.2592, 0.0078, 0.0054], ["Ge", 0.0407, 0.7603, 0.9997], ["Ge", 0.2284, 0.5208, 0.0014], ["Ge", 0.5314, 0.2452, 0.9968], ["Ge", 0.7352, 0.0138, 0.9946], ["Ge", 0.5162, 0.6883, 0.006], ["Ge", 0.7748, 0.5309, 0.9979], ["Al", 0.5467, 0.4407, 0.8274], ["O", 0.9498, 0.1024, 0.8707], ["O", 0.5204, 0.2333, 0.553], ["Al", 0.6956, 0.383, 0.6444], ["O", 0.7112, 0.2239, 0.4916], ["O", 0.4072, 0.9388, 0.8407], ["O", 0.9555, 0.7709, 0.7244], ["Al", 0.2892, 0.3645, 0.6006], ["O", 0.2138, 0.9817, 0.7375], ["O", 0.1443, 0.6472, 0.9806], ["O", 0.4974, 0.824, 0.6172], ["La", 0.5229, 0.6238, 0.5979], ["O", 0.0219, 0.6854, 0.8921], ["La", 0.2957, 0.6071, 0.8146], ["O", 0.6454, 0.83, 0.8526], ["Al", 0.8921, 0.4844, 0.7005], ["O", 0.155, 0.6043, 0.7063], ["La", 0.3421, 0.3601, 0.8933], ["Al", 0.2272, 0.7157, 0.5626], ["O", 0.5395, 0.038, 0.4913], ["Al", 0.9113, 0.5988, 0.918], ["Al", 0.0984, 0.8324, 0.9049], ["O", 0.5129, 0.284, 0.9415], ["Al", 0.0486, 0.6672, 0.7432], ["Al", 0.2364, 0.1532, 0.5315], ["La", 0.2293, 0.1167, 0.6801], ["O", 0.7744, 0.9223, 0.7782], ["La", 0.9711, 0.3445, 0.8933], ["O", 0.4372, 0.6791, 0.9578], ["O", 0.3857, 0.5996, 0.6718], ["O", 0.1492, 0.5831, 0.5508], ["O", 0.2345, 0.7454, 0.9086], ["O", 0.5883, 0.0785, 0.8777], ["Al", 0.7128, 0.0572, 0.7703], ["O", 0.4264, 0.0459, 0.6969], ["O", 0.9706, 0.5228, 0.7498], ["La", 0.9014, 0.1724, 0.6818], ["O", 0.5645, 0.0834, 0.7864], ["Al", 0.3437, 0.3319, 0.7631], ["O", 0.2695, 0.4889, 0.9491], ["O", 0.7918, 0.5427, 0.886], ["Al", 0.1693, 0.8685, 0.6219], ["Al", 0.445, 0.9238, 0.6562], ["O", 0.0386, 0.3876, 0.6935], ["O", 0.5288, 0.0606, 0.6238], ["O", 0.2011, 0.0509, 0.82], ["O", 0.0269, 0.5011, 0.9304], ["Al", 0.0367, 0.9496, 0.545], ["Al", 0.4552, 0.4498, 0.7009], ["O", 0.5151, 0.4429, 0.4944], ["La", 0.3902, 0.9405, 0.7615], ["O", 0.491, 0.8485, 0.9125], ["Al", 0.2979, 0.0271, 0.8608], ["O", 0.3947, 0.4382, 0.5713], ["Al", 0.6121, 0.1648, 0.8309], ["O", 0.3439, 0.2468, 0.5006], ["O", 0.7604, 0.1577, 0.8104], ["O", 0.8895, 0.6289, 0.5631], ["Al", 0.8675, 0.109, 0.9194], ["O", 0.9632, 0.5256, 0.8339], ["O", 0.6608, 0.7466, 0.5587], ["Al", 0.0414, 0.4082, 0.6366], ["Al", 0.0628, 0.0078, 0.8435], ["O", 0.7355, 0.0998, 0.7195], ["O", 0.2189, 0.7012, 0.4871], ["O", 0.8436, 0.7082, 0.8232], ["Al", 0.8076, 0.7615, 0.5424], ["O", 0.0276, 0.8445, 0.9539], ["Al", 0.8382, 0.61, 0.6168], ["Al", 0.5379, 0.9294, 0.87], ["Al", 0.1847, 0.5544, 0.4965], ["O", 0.3592, 0.7266, 0.7604], ["O", 0.1024, 0.6863, 0.7946], ["O", 0.817, 0.6421, 0.9574], ["O", 0.0769, 0.1027, 0.5552], ["O", 0.3362, 0.1374, 0.8957], ["O", 0.2032, 0.7134, 0.6217], ["O", 0.1629, 0.9907, 0.8952], ["O", 0.2153, 0.5175, 0.8714], ["O", 0.0351, 0.9307, 0.6359], ["O", 0.6596, 0.7272, 0.7678], ["Al", 0.728, 0.8051, 0.8081], ["O", 0.1874, 0.1153, 0.9755], ["Al", 0.8929, 0.8913, 0.6192], ["O", 0.2609, 0.4393, 0.475], ["O", 0.8323, 0.7553, 0.6357], ["O", 0.8045, 0.9908, 0.9459], ["O", 0.675, 0.0461, 0.5582], ["O", 0.7051, 0.2287, 0.6299], ["O", 0.5683, 0.301, 0.8488], ["Al", 0.6178, 0.1424, 0.5214], ["O", 0.036, 0.8592, 0.852], ["O", 0.8474, 0.3943, 0.9766], ["O", 0.7147, 0.5166, 0.6163], ["Al", 0.4402, 0.6914, 0.7158], ["O", 0.4868, 0.3271, 0.7383], ["O", 0.5248, 0.5636, 0.7313], ["O", 0.9957, 0.3966, 0.576], ["O", 0.6857, 0.501, 0.8019], ["O", 0.9662, 0.3061, 0.815], ["O", 0.202, 0.2852, 0.5629], ["O", 0.3783, 0.7126, 0.5552], ["O", 0.1697, 0.435, 0.7778], ["La", 0.7787, 0.8082, 0.7083], ["O", 0.0219, 0.9506, 0.4914], ["Al", 0.4388, 0.3521, 0.5275], ["O", 0.5484, 0.3974, 0.6614], ["O", 0.0022, 0.0649, 0.7949], ["La", 0.5621, 0.1901, 0.6947], ["Al", 0.0573, 0.2466, 0.5766], ["Al", 0.2338, 0.6007, 0.6573], ["Al", 0.1431, 0.0961, 0.7667], ["Al", 0.6203, 0.1852, 0.9186], ["O", 0.2892, 0.9409, 0.6433], ["O", 0.6262, 0.1229, 0.9735], ["Al", 0.1632, 0.5865, 0.9183], ["O", 0.9426, 0.531, 0.647], ["O", 0.9037, 0.8787, 0.5638], ["O", 0.869, 0.3792, 0.4641], ["O", 0.6328, 0.6292, 0.4646], ["O", 0.3875, 0.8759, 0.4683], ["Al", 0.9999, 0.5294, 0.5469], ["O", 0.8168, 0.7772, 0.4887], ["Al", 0.022, 0.4377, 0.7943], ["O", 0.3026, 0.4103, 0.7135], ["O", 0.0284, 0.5253, 0.4909], ["O", 0.3232, 0.9034, 0.973], ["O", 0.4922, 0.8282, 0.6998], ["Al", 0.8104, 0.556, 0.8323], ["O", 0.1543, 0.2694, 0.9018], ["O", 0.7963, 0.0018, 0.6373], ["O", 0.3537, 0.2424, 0.6271], ["O", 0.6204, 0.5815, 0.9843], ["Al", 0.4339, 0.1519, 0.5919], ["O", 0.0431, 0.2465, 0.6306], ["O", 0.0615, 0.1483, 0.7207], ["Al", 0.9105, 0.1651, 0.8191], ["O", 0.8005, 0.3632, 0.6862], ["Al", 0.6858, 0.0828, 0.6104], ["O", 0.1958, 0.4604, 0.6319], ["Al", 0.1954, 0.1324, 0.9223], ["Al", 0.6659, 0.5814, 0.7524], ["La", 0.6129, 0.6659, 0.9094], ["O", 0.9653, 0.1965, 0.9503], ["Al", 0.9997, 0.71, 0.8357], ["O", 0.1631, 0.1502, 0.4771], ["Al", 0.3609, 0.8002, 0.9366], ["O", 0.2673, 0.2006, 0.7604], ["La", 0.4983, 0.8855, 0.5484], ["O", 0.1552, 0.8585, 0.5645], ["O", 0.3978, 0.4196, 0.8068], ["Al", 0.1545, 0.4504, 0.7223], ["O", 0.5065, 0.5478, 0.8647], ["O", 0.7728, 0.5855, 0.7134], ["O", 0.341, 0.068, 0.5592], ["O", 0.7652, 0.218, 0.9055]]}, "structure_after_r2scan": {"lattice_angstrom": [[11.361, 0.0, 0.0], [0.0, 11.361, 0.0], [0.0, 0.0, 31.924]], "sites_fractional": [["Ge", 0.0483, 0.0331, 0.4477], ["Ge", 0.2457, 0.2784, 0.4508], ["Ge", 0.9615, 0.4737, 0.438], ["Ge", 0.277, 0.7697, 0.4436], ["Ge", 0.4723, 0.9861, 0.4418], ["Ge", 0.7622, 0.267, 0.4423], ["Ge", 0.5283, 0.5111, 0.4455], ["Ge", 0.7275, 0.7293, 0.443], ["Ge", 0.1147, 0.3701, 0.3987], ["Ge", 0.3689, 0.1431, 0.4029], ["Ge", 0.1386, 0.8862, 0.4008], ["Ge", 0.3795, 0.6184, 0.4029], ["Ge", 0.6287, 0.377, 0.3977], ["Ge", 0.883, 0.1233, 0.4048], ["Ge", 0.6194, 0.8752, 0.4009], ["Ge", 0.8688, 0.6304, 0.3983], ["Ge", 0.9951, 0.2441, 0.3547], ["Ge", 0.2574, 0.009, 0.3551], ["Ge", 0.0049, 0.7559, 0.3574], ["Ge", 0.2481, 0.499, 0.3572], ["Ge", 0.5015, 0.2508, 0.3556], ["Ge", 0.7525, 0.9995, 0.3581], ["Ge", 0.4983, 0.7467, 0.356], ["Ge", 0.7516, 0.5015, 0.3536], ["Ge", 0.125, 0.125, 0.3114], ["Ge", 0.375, 0.375, 0.3114], ["Ge", 0.125, 0.625, 0.3114], ["Ge", 0.375, 0.875, 0.3114], ["Ge", 0.625, 0.125, 0.3114], ["Ge", 0.875, 0.375, 0.3114], ["Ge", 0.625, 0.625, 0.3114], ["Ge", 0.875, 0.875, 0.3114], ["Ge", 0.0, 0.0, 0.2669], ["Ge", 0.25, 0.25, 0.2669], ["Ge", 0.0, 0.5, 0.2669], ["Ge", 0.25, 0.75, 0.2669], ["Ge", 0.5, 0.0, 0.2669], ["Ge", 0.75, 0.25, 0.2669], ["Ge", 0.5, 0.5, 0.2669], ["Ge", 0.75, 0.75, 0.2669], ["Ge", 0.125, 0.375, 0.2224], ["Ge", 0.375, 0.125, 0.2224], ["Ge", 0.125, 0.875, 0.2224], ["Ge", 0.375, 0.625, 0.2224], ["Ge", 0.625, 0.375, 0.2224], ["Ge", 0.875, 0.125, 0.2224], ["Ge", 0.625, 0.875, 0.2224], ["Ge", 0.875, 0.625, 0.2224], ["Ge", 0.0, 0.25, 0.1779], ["Ge", 0.25, 0.0, 0.1779], ["Ge", 0.0, 0.75, 0.1779], ["Ge", 0.25, 0.5, 0.1779], ["Ge", 0.5, 0.25, 0.1779], ["Ge", 0.75, 0.0, 0.1779], ["Ge", 0.5, 0.75, 0.1779], ["Ge", 0.75, 0.5, 0.1779], ["Ge", 0.125, 0.125, 0.1335], ["Ge", 0.375, 0.375, 0.1335], ["Ge", 0.125, 0.625, 0.1335], ["Ge", 0.375, 0.875, 0.1335], ["Ge", 0.625, 0.125, 0.1335], ["Ge", 0.875, 0.375, 0.1335], ["Ge", 0.625, 0.625, 0.1335], ["Ge", 0.875, 0.875, 0.1335], ["Ge", 0.9944, 0.0046, 0.0887], ["Ge", 0.2473, 0.252, 0.0863], ["Ge", 0.0005, 0.5003, 0.0884], ["Ge", 0.2472, 0.7537, 0.0913], ["Ge", 0.5037, 0.9976, 0.0867], ["Ge", 0.7437, 0.2528, 0.0894], ["Ge", 0.5043, 0.4897, 0.0903], ["Ge", 0.7503, 0.7544, 0.0871], ["Ge", 0.1077, 0.3679, 0.0394], ["Ge", 0.3827, 0.1301, 0.0433], ["Ge", 0.1293, 0.8855, 0.0479], ["Ge", 0.3635, 0.6098, 0.0531], ["Ge", 0.6381, 0.3856, 0.0411], ["Ge", 0.8603, 0.1266, 0.0442], ["Ge", 0.6181, 0.864, 0.0373], ["Ge", 0.8883, 0.6387, 0.0449], ["Ge", 0.9394, 0.278, 0.9965], ["Ge", 0.25, 0.0087, 0.0038], ["Ge", 0.034, 0.7536, 0.9995], ["Ge", 0.2261, 0.5167, 0.0036], ["Ge", 0.5239, 0.241, 0.9977], ["Ge", 0.7311, 0.0139, 0.9953], ["Ge", 0.5028, 0.6905, 0.006], ["Ge", 0.7642, 0.5284, 0.998], ["Al", 0.528, 0.4323, 0.8247], ["O", 0.9335, 0.1042, 0.8688], ["O", 0.5073, 0.2257, 0.55], ["Al", 0.6772, 0.3796, 0.6404], ["O", 0.7007, 0.2216, 0.4889], ["O", 0.387, 0.9371, 0.8392], ["O", 0.9303, 0.766, 0.7185], ["Al", 0.275, 0.3559, 0.5988], ["O", 0.1956, 0.9747, 0.7363], ["O", 0.1397, 0.64, 0.9821], ["O", 0.4937, 0.8132, 0.6174], ["La", 0.5087, 0.614, 0.5963], ["O", 0.9777, 0.7017, 0.8865], ["La", 0.2611, 0.5916, 0.809], ["O", 0.6252, 0.825, 0.8491], ["Al", 0.868, 0.4817, 0.6965], ["O", 0.1313, 0.5966, 0.703], ["La", 0.3374, 0.3557, 0.8924], ["Al", 0.2174, 0.7096, 0.5559], ["O", 0.5331, 0.0312, 0.4896], ["Al", 0.8915, 0.6031, 0.915], ["Al", 0.0749, 0.8267, 0.9023], ["O", 0.5008, 0.2768, 0.9425], ["Al", 0.0213, 0.6623, 0.7385], ["Al", 0.2215, 0.1465, 0.5285], ["La", 0.2047, 0.0956, 0.6755], ["O", 0.7476, 0.9173, 0.7724], ["La", 0.9651, 0.3489, 0.8895], ["O", 0.4165, 0.6787, 0.9594], ["O", 0.365, 0.594, 0.6698], ["O", 0.1418, 0.5725, 0.548], ["O", 0.2107, 0.7386, 0.9091], ["O", 0.5714, 0.0697, 0.8782], ["Al", 0.6874, 0.054, 0.7671], ["O", 0.4087, 0.0346, 0.6928], ["O", 0.9377, 0.5213, 0.7461], ["La", 0.8802, 0.1699, 0.6803], ["O", 0.5416, 0.0735, 0.7863], ["Al", 0.3336, 0.3214, 0.7589], ["O", 0.263, 0.4799, 0.9512], ["O", 0.769, 0.5485, 0.8836], ["Al", 0.1551, 0.8551, 0.6173], ["Al", 0.4292, 0.9102, 0.6546], ["O", 0.0177, 0.3807, 0.6912], ["O", 0.5158, 0.051, 0.6188], ["O", 0.1862, 0.0584, 0.8186], ["O", 0.0155, 0.5137, 0.9259], ["Al", 0.024, 0.943, 0.5418], ["Al", 0.4363, 0.4463, 0.6972], ["O", 0.506, 0.4357, 0.4922], ["La", 0.3725, 0.9334, 0.7598], ["O", 0.47, 0.8351, 0.9089], ["Al", 0.2808, 0.0282, 0.8596], ["O", 0.3798, 0.4296, 0.5689], ["Al", 0.5921, 0.1546, 0.8306], ["O", 0.3285, 0.2429, 0.4986], ["O", 0.7389, 0.1469, 0.8089], ["O", 0.8803, 0.6231, 0.5597], ["Al", 0.8548, 0.1127, 0.9182], ["O", 0.939, 0.5171, 0.8319], ["O", 0.6506, 0.7397, 0.5559], ["Al", 0.024, 0.4002, 0.6343], ["Al", 0.0496, 0.0137, 0.8422], ["O", 0.7086, 0.102, 0.7167], ["O", 0.2137, 0.6964, 0.4879], ["O", 0.8218, 0.7066, 0.817], ["Al", 0.7974, 0.7556, 0.5397], ["O", 0.0162, 0.8353, 0.9537], ["Al", 0.8246, 0.6047, 0.6127], ["Al", 0.518, 0.9214, 0.8681], ["Al", 0.1775, 0.5463, 0.4938], ["O", 0.3373, 0.7196, 0.7595], ["O", 0.0725, 0.6833, 0.7903], ["O", 0.8008, 0.6343, 0.9567], ["O", 0.0624, 0.0966, 0.5514], ["O", 0.3215, 0.1354, 0.8954], ["O", 0.1861, 0.7018, 0.6171], ["O", 0.1444, 0.9927, 0.8939], ["O", 0.2091, 0.5143, 0.8727], ["O", 0.025, 0.9242, 0.6322], ["O", 0.6343, 0.7212, 0.7641], ["Al", 0.7031, 0.8012, 0.8035], ["O", 0.175, 0.1178, 0.9754], ["Al", 0.8811, 0.8864, 0.6167], ["O", 0.2541, 0.4363, 0.4696], ["O", 0.817, 0.7502, 0.6316], ["O", 0.7971, 0.9935, 0.946], ["O", 0.6702, 0.0431, 0.5553], ["O", 0.6856, 0.2244, 0.6266], ["O", 0.5458, 0.2919, 0.8462], ["Al", 0.6095, 0.1382, 0.5189], ["O", 0.0297, 0.8637, 0.8471], ["O", 0.8455, 0.3945, 0.9768], ["O", 0.7012, 0.5106, 0.6116], ["Al", 0.4179, 0.6832, 0.7149], ["O", 0.4724, 0.3204, 0.733], ["O", 0.5021, 0.5561, 0.7296], ["O", 0.9832, 0.3904, 0.5733], ["O", 0.6647, 0.4973, 0.7995], ["O", 0.9384, 0.3019, 0.8108], ["O", 0.1879, 0.2765, 0.5613], ["O", 0.3704, 0.7101, 0.5538], ["O", 0.1371, 0.4344, 0.7748], ["La", 0.7512, 0.8021, 0.7037], ["O", 0.0122, 0.94, 0.4882], ["Al", 0.4267, 0.346, 0.5249], ["O", 0.5293, 0.4001, 0.6564], ["O", 0.9861, 0.0644, 0.7931], ["La", 0.5381, 0.1849, 0.6874], ["Al", 0.042, 0.2393, 0.5738], ["Al", 0.2136, 0.5932, 0.6543], ["Al", 0.1258, 0.0934, 0.764], ["Al", 0.6061, 0.1757, 0.9191], ["O", 0.2759, 0.9241, 0.6395], ["O", 0.6178, 0.1195, 0.9749], ["Al", 0.1623, 0.5785, 0.921], ["O", 0.9256, 0.5247, 0.6439], ["O", 0.8913, 0.874, 0.5611], ["O", 0.8626, 0.3748, 0.4618], ["O", 0.6228, 0.6264, 0.4625], ["O", 0.3799, 0.8727, 0.4665], ["Al", 0.9913, 0.5229, 0.5441], ["O", 0.8082, 0.773, 0.4862], ["Al", 0.9888, 0.4346, 0.7896], ["O", 0.2856, 0.4097, 0.7132], ["O", 0.0212, 0.5202, 0.4881], ["O", 0.3112, 0.9094, 0.9689], ["O", 0.4719, 0.8189, 0.6992], ["Al", 0.7894, 0.5562, 0.8299], ["O", 0.1426, 0.2699, 0.9003], ["O", 0.7843, 0.9978, 0.6352], ["O", 0.3407, 0.2327, 0.625], ["O", 0.6054, 0.5839, 0.9857], ["Al", 0.4192, 0.144, 0.5884], ["O", 0.0239, 0.2381, 0.6279], ["O", 0.0425, 0.1376, 0.7172], ["Al", 0.8887, 0.1601, 0.8169], ["O", 0.7803, 0.3588, 0.6823], ["Al", 0.6736, 0.0774, 0.6076], ["O", 0.1799, 0.4497, 0.6304], ["Al", 0.1799, 0.1325, 0.9219], ["Al", 0.6442, 0.5753, 0.7493], ["La", 0.5906, 0.6545, 0.9089], ["O", 0.9554, 0.1997, 0.9479], ["Al", 0.9742, 0.7227, 0.8309], ["O", 0.152, 0.1415, 0.4736], ["Al", 0.341, 0.7964, 0.9354], ["O", 0.2488, 0.1966, 0.7553], ["La", 0.494, 0.88, 0.5481], ["O", 0.1423, 0.8501, 0.5603], ["O", 0.3799, 0.4106, 0.8031], ["Al", 0.1353, 0.4422, 0.7194], ["O", 0.4899, 0.5281, 0.8658], ["O", 0.7444, 0.5801, 0.7078], ["O", 0.3257, 0.061, 0.5561], ["O", 0.7475, 0.2157, 0.9048]]}, "definitions": "The barrier for holes is the channel's valence edge less the insulator's, and that for electrons is the insulator's conduction edge less the channel's. By our own rule, the glass's valence edge passes over one filled level for every 20 anions, which in oxides usually puts it 0.2 to 0.7 eV under the highest, and with nitrogen can put it further. Its conduction edge passes over up to as many empty levels that are spread over fewer than ten atoms.", "run_times": ["r²SCAN and HSE06 on the channel's crystal in our DFT code (8 atoms): 44 s on 16 vCPUs (Intel Xeon).", "melt, quench and vibrations of the glass with PET-MAD, 6 runs (115 atoms): 1,783 to 2,730 s each on 4 vCPUs (AMD EPYC).", "r²SCAN relaxation of the glass in our DFT code, 6 runs (115 atoms): 101 to 402 s each on 16 vCPUs (AMD EPYC, Intel Xeon).", "levels of the glass in our DFT code, once with HSE06 and twice with dielectric-dependent PBE0, 6 runs (115 atoms): 206 to 384 s each on 16 vCPUs (AMD EPYC, Intel Xeon).", "melt and quench of the insulator on the channel with PET-MAD, 10 runs (244 atoms): 980 to 1,365 s each on 16 vCPUs (AMD EPYC).", "r²SCAN relaxation of the stack in our DFT code, 10 runs (244 atoms): 279 to 849 s each on 16 vCPUs (AMD EPYC, Intel Xeon)."]}